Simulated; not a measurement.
{"formula": "CrNbVO6", "space_group": "P4_2nm", "property": "phonon spectrum", "method": {"name": "harmonic phonons by finite displacements in r²SCAN+U", "program": "Our DFT code for the forces and phonopy 4.13 for the interpolation, with our own scripts for the force constants and sums", "known_error": "In our tests of r²SCAN, 11 of 136 crystals with a measured structure had an imaginary mode, and in 7 crystals whose lowest mode was at 20i to 73i cm⁻¹, VASP's lay within 9 cm⁻¹ of it."}, "notes": ["The force constants are from frozen waves at 6 distinct wavevectors, on a superlattice that is at least 9 Å across.", "The LO–TO splitting is from Born charges and ε∞ found by perturbation theory in our DFT code with PBEsol+U, on the crystal as relaxed in PBEsol+U, with a U of 2.8 eV on Cr and 2.4 eV on V, so the longitudinal modes and the highest frequency are less sure than the rest.", "The zone's boundary is listed only where a wave doubles the cell.", "The dispersion's lines are in the reciprocal axes of the conventional cell, and run from Γ up to the wave that doubles the primitive cell. A point with * is interpolated, which is least sure for the lowest branches, and can make a real mode imaginary. At ζ = 0 the longitudinal modes have their shift for that direction. On a superlattice under 10 Å across, a low mode with * can be off by half or more, as one was in our test of HfVGe.", "A negative frequency is an imaginary one.", "The remaining notes are on the crystal's structure and ground state.", "In our tests on oxides, the gap in r²SCAN with a U missed measured ones by 0.5 eV on average, and was about as often too wide as too narrow.", "r²SCAN+U can choose the wrong magnetic order, or give one to a crystal that really has none."], "caution": "Some of these results are doubtful; see the notes after them.", "values": {"has_imaginary_modes": true, "most_imaginary_frequency_cm-1": -88, "most_imaginary_at": "M", "highest_frequency_cm-1": 819, "optical_frequencies_at_gamma_cm-1": [-86, -86, 149, 175, 182, 182, 196, 196, 223, 244, 260, 273, 273, 275, 282, 282, 316, 316, 345, 345, 350, 350, 357, 357, 369, 388, 390, 417, 417, 433, 453, 453, 455, 469, 469, 493, 493, 499, 519, 524, 524, 524, 578, 594, 601, 601, 642, 688, 728, 794, 819], "frequencies_at_zone_boundary_cm-1": {"M": [-88, -88, 96, 96, 124, 124, 173, 173, 200, 200, 253, 253, 274, 274, 280, 280, 298, 298, 310, 310, 316, 316, 324, 324, 350, 350, 361, 361, 383, 383, 384, 384, 427, 427, 464, 464, 474, 474, 480, 480, 501, 501, 503, 503, 541, 541, 613, 613, 673, 673, 740, 740, 796, 796], "A": [-83, -83, 102, 102, 155, 155, 180, 190, 228, 232, 232, 250, 253, 253, 263, 263, 272, 272, 279, 287, 310, 311, 324, 330, 340, 355, 355, 393, 406, 406, 410, 419, 429, 429, 446, 470, 470, 479, 481, 488, 488, 503, 503, 504, 530, 530, 613, 613, 657, 695, 729, 748, 789, 801], "Z": [-82, -82, 84, 84, 117, 117, 163, 163, 176, 176, 210, 210, 247, 247, 251, 251, 300, 300, 317, 317, 327, 327, 348, 348, 357, 357, 388, 388, 420, 420, 424, 424, 453, 453, 463, 463, 477, 477, 495, 495, 519, 519, 521, 521, 583, 583, 602, 602, 638, 638, 728, 728, 808, 808], "X": [-60, -60, 160, 160, 170, 170, 180, 180, 193, 193, 216, 216, 258, 258, 267, 267, 277, 277, 293, 293, 329, 329, 336, 336, 358, 358, 382, 382, 404, 404, 412, 412, 448, 448, 450, 450, 477, 477, 480, 480, 518, 518, 527, 527, 571, 571, 618, 618, 680, 680, 720, 720, 803, 803], "R": [-47, -47, 150, 150, 166, 166, 179, 179, 202, 202, 225, 225, 247, 247, 274, 274, 290, 290, 300, 300, 314, 314, 327, 327, 341, 341, 394, 394, 398, 398, 413, 413, 440, 440, 464, 464, 476, 476, 499, 499, 509, 509, 526, 526, 571, 571, 614, 614, 677, 677, 730, 730, 795, 795]}, "dispersion_cm-1": {"(ζ, 0, 0)": {"ζ = 0": [-86, -17, 0, 0, 0, 149, 175, 182, 190, 196, 223, 244, 260, 265, 273, 274, 275, 282, 306, 316, 337, 345, 349, 350, 350, 357, 369, 388, 388, 390, 417, 428, 433, 453, 453, 455, 469, 488, 493, 496, 499, 519, 523, 524, 578, 579, 594, 601, 642, 688, 728, 742, 794, 819], "ζ = 1/4*": [-38, 21, 91, 113, 134, 146, 164, 180, 182, 194, 232, 235, 241, 243, 267, 270, 276, 309, 311, 316, 328, 329, 347, 350, 352, 362, 363, 377, 394, 411, 417, 431, 432, 436, 455, 455, 474, 479, 482, 485, 509, 519, 526, 531, 569, 575, 600, 619, 658, 683, 718, 745, 792, 815], "ζ = 1/2": [-60, -60, 160, 160, 170, 170, 180, 180, 193, 193, 216, 216, 258, 258, 267, 267, 277, 277, 293, 293, 329, 329, 336, 336, 358, 358, 382, 382, 404, 404, 412, 412, 448, 448, 450, 450, 477, 477, 480, 480, 518, 518, 527, 527, 571, 571, 618, 618, 680, 680, 720, 720, 803, 803]}, "(ζ, ζ, 0)": {"ζ = 0": [-86, -17, 0, 0, 0, 149, 175, 182, 190, 196, 223, 244, 260, 265, 273, 274, 275, 282, 306, 316, 337, 345, 349, 350, 350, 357, 369, 388, 388, 390, 417, 428, 433, 453, 453, 455, 469, 488, 493, 496, 499, 519, 523, 524, 578, 579, 594, 601, 642, 688, 728, 742, 794, 819], "ζ = 1/4*": [-68, -42, 89, 106, 157, 173, 178, 183, 195, 211, 224, 228, 240, 250, 260, 280, 295, 297, 298, 303, 320, 320, 344, 346, 355, 360, 361, 379, 391, 396, 409, 424, 431, 438, 443, 466, 471, 475, 480, 497, 500, 509, 518, 534, 539, 579, 608, 609, 675, 678, 714, 757, 798, 807], "ζ = 1/2": [-88, -88, 96, 96, 124, 124, 173, 173, 200, 200, 253, 253, 274, 274, 280, 280, 298, 298, 310, 310, 316, 316, 324, 324, 350, 350, 361, 361, 383, 383, 384, 384, 427, 427, 464, 464, 474, 474, 480, 480, 501, 501, 503, 503, 541, 541, 613, 613, 673, 673, 740, 740, 796, 796]}, "(0, 0, ζ)": {"ζ = 0": [-86, -86, 0, 0, 0, 149, 175, 182, 182, 196, 196, 223, 260, 273, 273, 275, 282, 282, 316, 316, 321, 345, 345, 350, 357, 357, 369, 379, 390, 417, 417, 433, 453, 453, 455, 469, 469, 493, 493, 494, 519, 523, 523, 524, 578, 593, 601, 601, 623, 642, 714, 728, 794, 819], "ζ = 1/4*": [-84, -84, 46, 46, 85, 155, 155, 156, 191, 202, 202, 203, 243, 263, 263, 283, 292, 292, 294, 322, 322, 346, 346, 349, 358, 358, 369, 389, 405, 420, 420, 430, 453, 453, 462, 467, 467, 490, 494, 494, 519, 521, 521, 524, 579, 589, 601, 601, 629, 642, 719, 730, 799, 816], "ζ = 1/2": [-82, -82, 84, 84, 117, 117, 163, 163, 176, 176, 210, 210, 247, 247, 251, 251, 300, 300, 317, 317, 327, 327, 348, 348, 357, 357, 388, 388, 420, 420, 424, 424, 453, 453, 463, 463, 477, 477, 495, 495, 519, 519, 521, 521, 583, 583, 602, 602, 638, 638, 728, 728, 808, 808]}}, "density_of_states": {"bin_width_cm-1": 50, "percent_of_modes": [1, 1, 4, 8, 8, 9, 12, 8, 10, 11, 8, 3, 4, 4, 3, 2, 2], "percent_imaginary": 2.9}, "mean_frequency_cm-1": null, "zero_point_energy_meV_per_atom": null, "vibrational_entropy_J_per_K_mol_atoms": null, "isochoric_heat_capacity_J_per_K_mol_atoms": null}, "structure": {"cell": {"a": 4.583, "c": 8.994}, "sites": [["Cr", "2a", 0, 0, 0], ["Nb", "2a", 0, 0, 0.3363], ["V", "2a", 0, 0, 0.6684], ["O", "4c", 0.1927, 0.1927, 0.8305], ["O", "4c", 0.1971, 0.1971, 0.4987], ["O", "4c", 0.2053, 0.2053, 0.1662]], "relaxed_in": "r²SCAN+U (U = 1 eV on Cr and 1 eV on V)", "starting_structure": "a calculated one from the Alexandria database"}, "ground_state": {"method": "r²SCAN+U", "program": "our DFT code", "energy_above_hull_meV_per_atom": 9, "magnetic_order": "ferromagnetic"}, "notes_on_the_results": {"notes": ["There are imaginary modes at 6 of the 6 wavevectors that were calculated. The lowest calculated mode is 88i cm⁻¹ at M. It has 60% of its kinetic energy on Nb and 33% on V, and moves the atoms mostly perpendicular to c. So the crystal would distort at 0 K, unless zero-point motion prevents it. Heat can make such a structure stable, which harmonic phonons can't show.", "The optical frequencies at Γ are without the shift of the longitudinal modes, which takes none above the highest.", "The sums over the modes don't count as values, since they need every mode to be real. With every imaginary mode, which is 2.9% of all, taken as a real one of the same size, the sums over the zone give a mean frequency of 389 cm⁻¹, a zero-point energy of 72.3 meV per atom, and at 298 K an entropy of 17.0 and a heat capacity of 18.4 J/(K·mol of atoms). The lowest gap in the spectrum runs from 696 to 711 cm⁻¹.", "The forces are those of its calculated ferromagnetic order at 0 K."]}, "run_times": {"this_property": ["Our DFT code, r²SCAN+U single point, 75 runs (spin-polarised): from 28 s (18 atoms, 512 k-points) to 4.7 min (36 atoms, 256 k-points) on 16 vCPUs (AMD EPYC), summing to 4.1 h.", "Our DFT code, PBEsol+U single point, 6 runs (18 atoms, spin-polarised): from 11 s (36 k-points, light settings) to 37 s (256 k-points) on 4 vCPUs (AMD EPYC), summing to 2.0 min.", "Our DFT code, PBEsol+U search for the lowest filling of the orbitals, 2 runs (18 atoms, 18 k-points, spin-polarised, light settings): 9 to 40 s each on 4 vCPUs (AMD EPYC).", "Our DFT code, PBEsol+U relaxation (18 atoms, 100 k-points, spin-polarised, 7 steps): 14 s on 16 vCPUs (AMD EPYC).", "Our DFT code, PBEsol+U single point with band energies (18 atoms, 192 k-points, bands at 73 k-points, spin-polarised): 19 s on 16 vCPUs (AMD EPYC).", "Our DFT code, PBEsol+U single point with band energies, 2 runs (18 atoms, 192 k-points, spin-polarised): 34 s (bands at 7 k-points) and 40 s (bands at 18 k-points) on 4 vCPUs (AMD EPYC).", "Our DFT code, PBEsol+U DFPT permittivity and Born charges with their ground state (18 atoms, 128 k-points, further k-points of its own for the field's response, spin-polarised): 53 s on 16 vCPUs (AMD EPYC).", "phonopy, phonon spectrum and thermal properties from given force constants (18 atoms): 4 s on 4 vCPUs (AMD EPYC).", "phonopy, phonon density of states from given force constants (18 atoms): 2 s on 4 vCPUs (AMD EPYC).", "phonopy, phonon dispersion from given force constants (18 atoms): 2 s on 4 vCPUs (AMD EPYC).", "Together these used 67 vCPU-hours."]}}